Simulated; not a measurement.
{"formula": "SrMgB2O5", "space_group": "P2_1/c", "property": "point defect", "of": {"defect": "Li on Sr's site"}, "method": {"name": "DD-RSH-CAM supercell at one k-point, with the atoms held where r²SCAN left them after a search in PBEsol, and corrected for its size", "program": "VASP 6.6.1, with our DFT code for the band gap and the permittivities, and pydefect 0.10.1 for the correction", "known_error": "Four deep acceptors' levels were 0.4 to 1.2 eV deeper than measured."}, "notes": ["Charges from +1 to −1 were calculated, in a supercell of 144 atoms whose images lie 12.4 Å apart. There, at one mean-value k-point, away from Γ, VASP relaxed ten defect structures with PBEsol, and then, with r²SCAN, the best at each charge that the defect held. A relaxation stops, often at its first step in the second functional, once it is predicted to gain under 4 meV more in the first or 8 meV in the second, and that gain is counted. One that runs out of steps may have up to 50 meV left. The size correction (after Kumagai and Oba) uses a static permittivity of 6.9 to 9.0 by axis.", "Only the nearest neighbours are listed, so longer bonds may be left out.", "In our tests on nine oxides of Zn, Cd or main-group metals, DD-RSH-CAM's gap was always wider than the measured one, by 0.7 eV on average. So this gap may be too wide, and levels may lie nearer one edge or both than is given.", "The remaining notes are on the crystal's structure and ground state.", "The gap in r²SCAN is typically 20 to 30% too narrow, by our tests."], "caution": "Some of these results are doubtful; see the notes after them.", "values": {"host_band_gap_eV": 8.99, "stable_charges": [0, -1], "further_charges_may_be_stable": true, "transition_levels": [{"charges": "0/-1", "above_valence_band_eV": 2.44, "below_conduction_band_eV": 6.55}]}, "structure": {"cell": {"a": 6.466, "b": 5.333, "c": 12.036, "beta": 102.59}, "sites": [["Sr", "4e", 0.1852, 0.1097, 0.1905], ["Mg", "4e", 0.347, 0.5857, 0.3945], ["B", "4e", 0.183, 0.0904, 0.4325], ["B", "4e", 0.3558, 0.6334, 0.1172], ["O", "4e", 0.1281, 0.1817, 0.8845], ["O", "4e", 0.1514, 0.6226, 0.8699], ["O", "4e", 0.2849, 0.082, 0.5493], ["O", "4e", 0.3774, 0.6036, 0.2303], ["O", "4e", 0.3978, 0.6493, 0.5666]], "relaxed_in": "r²SCAN", "starting_structure": "a calculated one from the Materials Project"}, "ground_state": {"method": "r²SCAN", "program": "our DFT code", "energy_above_hull_meV_per_atom": 0, "magnetic_order": "none"}, "notes_on_the_results": {"notes": ["VASP then ran DD-RSH-CAM on three of the defect's structures and on the perfect cell, with the atoms held. Those are the states that were stable in r²SCAN or might become so, and the hybrid hasn't tested any other charge. The valence-band top is the perfect cell's highest level, moved by r²SCAN's step from its k-point to the true top, and the gap of 9.0 eV is DD-RSH-CAM's by our DFT code. DD-RSH-CAM's share of exact exchange falls from 100% at short range to 36% at long range, which is the inverse of the crystal's electronic permittivity, and is half way between at 0.3 Å.", "As the Fermi level rises through the gap, the defect's charge goes from 0 to −1. (0/−1) lies 2.44 eV above the valence-band top and 6.55 eV below the conduction-band bottom. No positive state was found to be stable in the gap (but no starting structure put a second hole into the first one's distortion).", "Counting from the valence-band top, the study from r²SCAN's energies, in HSE06's gap of 6.6 eV, has (0/−1) at 1.95 eV. That puts (0/−1) 4.68 eV below HSE06's conduction-band bottom. That study's energy at a charge of 0 isn't plain r²SCAN's, whose self-interaction tends to spread a carrier. The trapped hole's energy is taken from its orbital, as calculated in the same structure without that carrier.", "At a charge of −1, it has 4 O at 2.07 to 2.35 Å and 1 B at 2.54 Å, where Sr had 9 O at 2.54 to 2.97 Å and 2 B at 2.92 to 2.98 Å (of which 1 B is now 3.42 Å away and 5 O are now 3.12 to 3.81 Å away), and lies 0.9 Å off the site. At a charge of 0, with one unpaired electron and 67% of the atoms' spin on one O, it has 5 O at 2.10 to 2.52 Å and 1 B at 2.81 Å, where Sr had 9 O at 2.54 to 2.97 Å and 2 B at 2.92 to 2.98 Å (of which 1 B is now 4.09 Å away and 5 O are now 3.43 to 3.76 Å away), and lies 1.1 Å off the site.", "At a charge of 0, DD-RSH-CAM leaves a force of 2.7 eV/Å, net of any in the perfect cell, on an atom, so that state might gain up to some tenths of an eV by relaxing. With self-interaction taken out, the study in r²SCAN traps a hole 1.95 eV from the valence-band top, at a charge of 0. Methods can differ by half an eV or more on such a carrier, even on one structure."]}, "run_times": {"this_property": ["Our DFT code, r²SCAN DFPT permittivity and Born charges with their ground state (36 atoms, 24 k-points, further k-points of its own for the field's response): 32 s on 16 vCPUs (AMD EPYC).", "Our DFT code, RPA@r²SCAN dielectric matrix at one q-point with its ground state (36 atoms, 2 k-points, 1,690 empty bands, 150 eV screening cutoff): 56 s on 16 vCPUs (AMD EPYC).", "Our DFT code, DD-RSH-CAM single point (36 atoms, 12 k-points): 70 s on 16 vCPUs (AMD EPYC).", "Our DFT code, DD-RSH-CAM's screened stand-in single point with band energies (36 atoms, 12 k-points, bands at 2 k-points): 2.0 min on 16 vCPUs (AMD EPYC).", "Our DFT code, r²SCAN single point (36 atoms, 24 k-points): 11 s on 4 vCPUs (AMD EPYC).", "Our DFT code, HSE06 single point with band energies (36 atoms, 12 k-points, bands at 2 k-points): 89 s on 16 vCPUs (AMD EPYC).", "Our DFT code, r²SCAN single point with band energies (36 atoms, 60 k-points, bands at 4 k-points): 10 s on 16 vCPUs (AMD EPYC).", "Our DFT code, r²SCAN DFPT Γ-point phonons, permittivity and Born charges with their ground state (36 atoms, 24 k-points, further k-points of its own for the field's response): 1.8 min on 16 vCPUs (AMD EPYC).", "pydefect, finite-size charge corrections, 22 runs: 2 to 4 s each on 4 vCPUs, summing to 62 s.", "Its runs, timed or not, include those on the perfect crystal, and the semilocal search for the defect's structures."]}}